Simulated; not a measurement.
{"formula": "Sr3B2S6", "space_group": "C2/c", "property": "orbital make-up of the electronic states", "method": {"name": "r²SCAN, with Löwdin's projections of the states", "program": "our DFT code", "known_error": "In our tests on 61 crystals, our DFT code and VASP agreed within 0.05 eV on a centre and 1 point on a share nine times in ten, but another choice of orbitals often changes a share by 10 to 60% of itself, and typically moves a centre by 0.1 eV, or by 0.3 for an early metal's d and 0.7 for a metal's p."}, "notes": ["Our DFT code projects the states on free atoms' orbitals, made orthogonal by Löwdin's method, and our own script averages over energy, so counts and shares are approximate.", "A shell's centre is the mean energy of the middle 80% of its filled states, over all its element's atoms, and its marks are the means around their 10% and 90% points. Its count includes its share of the bonds, so a formally empty shell has one too.", "Energies are from the valence-band top, and states are counted down to −17 eV. A shell may have gaps between its marks, so its centre is a mean and needn't be a level. Weight in a distant band can pull a mark far out, and the centre too.", "The shares of the highest filled and the lowest empty state are means over any states that are degenerate with them. Those within 0.3 eV can differ, since a flatter band nearby can outweigh that state.", "The rest of the states lies in shells that aren't named, such as most elements' outer s, or in no orbital, as between the atoms. Most metals' empty p shells aren't projected on, so their neighbours' counts and shares take in part of that weight.", "The empty d shell of Sr is projected on for the shares, and not for the counts.", "The d shell of Sr is wide enough to take in part of the neighbours' states, so its weight in the filled states can be too high.", "The remaining notes are on the crystal's structure and ground state.", "The gap in r²SCAN is typically 20 to 30% too narrow, by our tests."], "structure": {"cell": {"a": 10.241, "b": 6.646, "c": 15.514, "beta": 102.26}, "sites": [["Sr", "4e", 0, 0.0197, 0.25], ["Sr", "8f", 0.1631, 0.4863, 0.5868], ["B", "8f", 0.1383, 0.3966, 0.8648], ["S", "8f", 0.0743, 0.2027, 0.9295], ["S", "8f", 0.1108, 0.3417, 0.3923], ["S", "8f", 0.2216, 0.3068, 0.78]], "relaxed_in": "r²SCAN", "starting_structure": "a measured one from the Crystallography Open Database"}, "values": {"filled_shells": {"B 2p": {"electrons_per_atom": 2.3, "centre_eV": null, "lower_mark_eV": null, "upper_mark_eV": -2.9}, "S 3p": {"electrons_per_atom": 4.9, "centre_eV": -2.3, "lower_mark_eV": -5.0, "upper_mark_eV": -0.8}}, "shares_within_0.3_eV_of_the_valence_band_top_percent": {"S 3p": 91, "Sr 4d": 7, "the rest": 1}, "shares_within_0.3_eV_of_the_conduction_band_bottom_percent": {"B 2p": 41, "Sr 4d": 29, "S 3p": 17, "the rest": 12}, "shares_of_the_highest_filled_state_percent": {"S 3p": 92, "Sr 4d": 7, "the rest": 1}, "shares_of_the_lowest_empty_state_percent": {"B 2p": 38, "Sr 4d": 34, "S 3p": 15, "the rest": 13}}, "ground_state": {"method": "r²SCAN", "program": "our DFT code", "energy_above_hull_meV_per_atom": 0, "magnetic_order": "none"}, "notes_on_the_results": {"notes": ["Part of B 2p lies far down, among the s bands, which pull its lower mark down to −12.3 eV, and can pull its centre too, which comes out at −6.45 eV, so neither is given as a value."]}, "run_times": {"this_property": ["Our DFT code, r²SCAN single point with density of states, 2 runs (22 atoms, 75 k-points, 400-point k-mesh for the density of states): 39 to 43 s each on 16 vCPUs (AMD EPYC).", "Of these, the runs added for the analysis of the shells used 11 vCPU-minutes.", "Of these, the runs added for the analysis of the band edges used 10 vCPU-minutes."]}}